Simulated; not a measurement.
{"property": "the formation energy and dipole of a step, from a vicinal face", "crystal": "fcc Co", "terrace": "(111)", "step": "the open step along [11-2]", "vicinal_face": "(354)", "PBEsol_sizes_ang": {"terraces' width": 9.79, "step's period": 4.24, "step's height": 2.0}, "series": ["The open step along [11-2] on fcc Co(111), by the terraces' width", "The open step along [11-2] between (111) terraces, on the (354) faces of fcc crystals, by the crystal"], "method": "Plane-wave PAW DFT in VASP 6.6.1, in r²SCAN+rVV10, PBEsol, RPBE and LDA, with the dataset Co (made for PBE), a cutoff of 400 eV and 0.3 eV of first-order Methfessel–Paxton smearing, from which the energies are extrapolated to none. In rVV10, b is 11.95. PBEsol relaxed the atoms, keeping their symmetry, until no force passed 0.010 eV/Å, with rough real-space projectors and 18 k-points in the whole zone. Each method's energy is a single point on that structure, stretched to the method's own bulk lattice, on 92 k-points in PBEsol and as dense a mesh in the others. Each slab's energy includes a small correction for the truncation of its Ewald sum. The runs began ferromagnetic, with collinear spins. There is no spin–orbit, zero-point or thermal term. No reconstruction was tried, though some real faces and edges have one.", "definitions": "A vicinal face is a regular staircase of terraces and steps, each one layer high. The step's energy is the face's energy less that of its terraces, for each period or length of step, so it includes the steps' interaction at this spacing. The terraces' part is read from a straight line through the energies of relaxed flat slabs of 4 to 13 layers, whose single points have 2025 k-points, at as many Co atoms for the area projected on the terrace. That fit, and the mean that gives the terrace's work function, weight the thicker slabs more. The dipole is the fall in the work function from the flat terrace's, times the face's area for each period of step and the vacuum's permittivity, and is positive with its positive end outward. Each slab was cut from the bulk crystal with a centre of inversion, so that its two faces are alike, and no atom is held. Lengths are in Å, and atoms are listed from the outermost in. Neighbours are those within 2.94 Å as cut. An atom's move and the mean change in its distances to them are from the slab as cut. Its d centre is the mean energy of its filled d states, relative to the Fermi level. Its moment is that within its PAW sphere.", "known_errors": "This method missed our check against 13 measured step energies, some of which are free energies at high temperature. r²SCAN+rVV10's median error was 17% (PBEsol 11%, LDA 14%, RPBE 41%), within our mark of 20%, but only 61% of clearly different pairs came in the right order, where we asked for 80%. Its eight values on Cu, Ag, Pt and Pb were all within 20%, and two on TiN(100) within 31%. On Nb(110) it was five times the measured value, whose surface probably held oxygen. Its dipoles were 28% under the measured one on Cu(111), and 76% under on Pt(111). In PBEsol tests, steps' energies on Cu(111), Cu(100), Ru(0001), Mo(110) and Ir(111) stayed within ±1.5% in slabs 16 to 24 Å thick. Al's were up to 17% higher at 18 Å than at 24 Å with a denser k-mesh and wider smearing, and their dipoles were up to 3.5 times as large, or of the other sign. From 24 to 36 Å, four of Al's then stayed within ±3%, though their dipoles still moved by 10 to 28%. One on Ir(110) varied by ±9% from 18 to 30 Å, one on Pb(100) by ±10% from 18 to 24 Å, and one on Pb(111) by ±13% from 18 to 36 Å. On wide terraces of Cu and Ag, a k-mesh 1.7 times as dense each way moved them by 1 to 3%. Relaxing in each method moved those on Cu, Ru, Mo and TiN(100) by at most 0.5%. None of 13 steps found a lower structure when shaken in a cell twice as long. For cobalt, r²SCAN+rVV10 may be unreliable. Unlike PBEsol, RPBE and the LDA, it puts the fcc crystal below the hcp one in our runs, and its energies of steps on fcc Co(100) are 53 to 71% above PBEsol's.", "step_energy_meV_per_period": {"r²SCAN+rVV10": 804, "PBEsol": 956, "RPBE": 765, "LDA": 1019}, "step_energy_meV_per_ang": {"r²SCAN+rVV10": 187.4, "PBEsol": 225.4, "RPBE": 175.8, "LDA": 242.9}, "agreement": "The methods agree on its sign, and their range is 29% of their mean.", "changes_in_PBEsol's_energy_per_period_in_numerical_checks": {"a slab about 13 Å thick in place of 18": "-2 meV (0%)", "a k-mesh about 1.25 times as coarse each way": "-3 meV (0%)", "the two flat slabs of the nearest thicknesses in place of the line through all": "-8 meV (1%)"}, "vicinal_face's_surface_energy_J_per_m2": {"r²SCAN+rVV10": 2.94, "PBEsol": 2.767, "RPBE": 2.073, "LDA": 3.022}, "vicinal_face's_work_function_eV": {"LDA": 5.06}, "step_dipole_debye_per_period": {"LDA": 0.412}, "left_out": "That work function and the dipole aren't given in r²SCAN+rVV10, PBEsol and RPBE, where the runs met their tolerance on the energy before the densities had settled enough for those.", "in_PBEsol": {"missing_neighbours_per_period_beyond_the_terraces'": 4.0, "estimate_from_the_terrace's_energy_and_square_roots_of_neighbour_counts_meV_per_period": 1212, "fall_in_the_step's_energy_by_relaxation_meV_per_period": 65, "slab": {"face": "(354)", "atoms": {"Co": 72}, "thickness_in_the_terrace's_layers": 9.0, "cell_ang": [[4.24, 0.0, 0.0], [-1.413, 9.995, 0.0], [0.0, 0.0, 29.4]], "upper_face's_atoms_that_lack_neighbours": ["Co at 0.35 2.52 23.26; 6 neighbours; moved by +0.00 -0.08 -0.13; bonds -2.9%; d centre -2.05 eV; 1.88 μB", "Co at 2.49 1.40 23.06; 8 neighbours; moved by +0.01 +0.00 -0.09; bonds -1.6%; d centre -2.03 eV; 1.73 μB", "Co at 0.36 0.19 22.83; 9 neighbours; moved by +0.00 -0.01 -0.07; bonds -1.3%; d centre -2.09 eV; 1.69 μB", "Co at 1.06 9.01 22.61; 9 neighbours; moved by +0.00 +0.01 -0.05; bonds -0.8%; d centre -2.07 eV; 1.71 μB", "Co at -1.06 7.80 22.36; 9 neighbours; moved by +0.00 +0.01 -0.05; bonds -0.8%; d centre -2.07 eV; 1.70 μB", "Co at 1.06 6.61 22.13; 9 neighbours; moved by +0.00 +0.01 -0.04; bonds -0.8%; d centre -2.08 eV; 1.71 μB", "Co at 3.18 5.41 21.90; 9 neighbours; moved by +0.00 +0.01 -0.02; bonds -0.7%; d centre -2.10 eV; 1.73 μB", "Co at 1.06 4.21 21.70; 10 neighbours; moved by +0.00 +0.02 +0.03; bonds -0.2%; d centre -2.12 eV; 1.67 μB", "Co at 3.17 3.03 21.47; 11 neighbours; moved by -0.02 +0.03 +0.04; bonds -0.3%; d centre -2.27 eV; 1.65 μB"]}}, "terrace's_surface_energy_J_per_m2": {"r²SCAN+rVV10": 2.698, "PBEsol": 2.455, "RPBE": 1.836, "LDA": 2.682}, "terrace's_work_function_eV": {"r²SCAN+rVV10": 5.19, "PBEsol": 5.17, "RPBE": 4.81, "LDA": 5.44}, "bulk_lattices_ang": {"r²SCAN+rVV10": {"a": 3.503}, "PBEsol": {"a": 3.462}, "RPBE": {"a": 3.552}, "LDA": {"a": 3.426}}, "bulk_moments_muB": {"r²SCAN+rVV10": 1.88, "PBEsol": 1.62, "RPBE": 1.7, "LDA": 1.53}, "run_times": ["r²SCAN+rVV10 fit of a bulk lattice, in VASP (1 atoms): 258 s on 16 vCPUs (AMD EPYC).", "PBEsol fit of a bulk lattice, in VASP (1 atoms): 46 s on 16 vCPUs (Intel Xeon).", "RPBE fit of a bulk lattice, in VASP (1 atoms): 104 s on 16 vCPUs (AMD EPYC).", "LDA fit of a bulk lattice, in VASP (1 atoms): 99 s on 16 vCPUs (AMD EPYC).", "PBEsol relaxation of a slab, in VASP, 2 runs (52 to 72 atoms): 4,252 to 6,675 s each on 32 vCPUs (AMD EPYC, Intel Xeon).", "r²SCAN+rVV10 single point of a slab, in VASP (72 atoms): 34,376 s on 32 vCPUs (AMD EPYC).", "PBEsol relaxation of a slab, in VASP, 10 runs (4 to 13 atoms): 166 to 1,225 s each on 16 vCPUs (AMD EPYC, Intel Xeon).", "r²SCAN+rVV10 single point of a slab, in VASP, 12 runs (4 to 13 atoms): 410 to 7,332 s each on 16 vCPUs (AMD EPYC, Intel Xeon).", "PBEsol single point of a slab, in VASP, 3 runs (52 to 72 atoms): 9,076 to 14,689 s each on 32 vCPUs (AMD EPYC, Intel Xeon).", "PBEsol single point of a slab, in VASP, 12 runs (4 to 13 atoms): 155 to 1,333 s each on 16 vCPUs (AMD EPYC, Intel Xeon).", "RPBE single point of a slab, in VASP (72 atoms): 14,041 s on 32 vCPUs (AMD EPYC).", "RPBE single point of a slab, in VASP, 11 runs (4 to 13 atoms): 95 to 1,761 s each on 16 vCPUs (AMD EPYC, Intel Xeon).", "LDA single point of a slab, in VASP (72 atoms): 17,488 s on 32 vCPUs (AMD EPYC).", "LDA single point of a slab, in VASP, 13 runs (4 to 13 atoms): 125 to 2,178 s each on 16 vCPUs (AMD EPYC, Intel Xeon)."]}